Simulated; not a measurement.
{"formula": "FeRuIr2", "space_group": "Pmmm", "property": "relaxed structure and formation energy", "method": {"name": "r²SCAN", "program": "dft", "known_error": "On magnetic metals in our tests, it missed measured formation enthalpies by 0.08 eV per atom and volumes by 2% on average. Its competing phases and elements may have used any of our builds. Put on one zero, their energies agreed within 0.13 meV per atom in nine of ten, but about one magnetic run in fifty ended in another state."}, "notes": ["A learned potential took the relaxation's first steps, and DFT finished it. No distortion of lower symmetry was looked for, except any that an order of spins or orbitals brings, so the crystal may be unstable against one.", "The values with spin–orbit coupling rest on a further run, with no atom moved and the spins started along c. All the others leave it out.", "The hull is built from a list of measured and predicted phases of these elements, in the same method. Most of those were relaxed by a learned potential and then loosely by DFT, which in a few left the potential's cell as it was.", "In our tests the cohesive energies of 22 transition metals missed by 0.4 eV per atom on average, and a compound carries its elements' errors in proportion.", "The states at the Fermi level are averaged over about 0.1 eV.", "The formation energy is relative to ferromagnetic bcc Fe, hcp Ru and fcc Ir.", "Our list of phases has no other structure of this formula, so none was compared.", "r²SCAN puts the magnetic metals Cr, Fe and Co too low in energy beside many of their compounds, so one that has been made can seem unstable, most of all where that element is among its competing phases. In our tests, the formation energies of CoSb, Co₂P, Zr₂Co, HfCo₂, FeGe, FeSi and Cr₃Si lay about 0.1 to 0.2 eV per atom above measured ones, but those of Pt's alloys with Cr or Fe (CrPt₃, FePt, FePt₃ and Fe₃Pt) lay about as far below.", "r²SCAN can give a metal moments that are too large, or that the real one lacks, and can choose the wrong order."], "structure": {"cell": {"a": 2.709, "b": 3.739, "c": 5.358}, "sites": [["Fe", "1a", 0, 0, 0], ["Ru", "1c", 0, 0, 0.5], ["Ir", "2t", 0.5, 0.5, 0.2473]], "relaxed_in": "r²SCAN", "before_relaxation": {"source": "a calculated one from the Alexandria database", "space_group": "Pmmm", "cell": {"a": 2.717, "b": 3.763, "c": 5.391}, "sites": [["Fe", "1a", 0, 0, 0], ["Ru", "1c", 0, 0, 0.5], ["Ir", "2t", 0.5, 0.5, 0.2459]]}}, "values": {"formation_energy_eV_per_atom": -0.067, "energy_above_hull_meV_per_atom": 59, "cohesive_energy_eV_per_atom": 6.37, "band_gap_eV": 0.0, "states_at_fermi_level_per_eV_per_atom": 0.78, "unenhanced_sommerfeld_coefficient_mJ_per_K2_per_mol_of_atoms": 1.83, "density_g_per_cm3": 16.56, "volume_Å3_per_atom": 13.57, "magnetic_order": "antiferromagnetic", "kind_of_order_is_decided_in_this_method": true, "net_moment_μB_per_formula_unit": 0.0, "formation_energy_with_spin_orbit_eV_per_atom": -0.072, "band_gap_with_spin_orbit_eV": 0.0, "states_at_fermi_level_with_spin_orbit_per_eV_per_atom": 0.8, "dimensions_of_bonding": 3, "is_polar": false, "nearest_neighbours_Å": {"Ir–Ir": 2.65, "Fe–Ir": 2.66, "Ru–Ir": 2.68}, "neighbours": {"Fe": "8 Ir at 2.66 Å, 2 Ru at 2.68 Å and 2 Fe at 2.71 Å [cuboctahedron]", "Ru": "8 Ir at 2.68 Å, 2 Fe at 2.68 Å and 2 Ru at 2.71 Å [cuboctahedron]", "Ir": "4 Ir (1 at 2.65 and 3 at 2.71 Å), 4 Fe at 2.66 Å and 4 Ru at 2.68 Å [cuboctahedron]"}, "lowest_mixture_of_other_formulas": [{"formula": "FeIr", "space_group": "Pm-3m", "share_of_atoms": 0.5, "formation_energy_eV_per_atom": -0.2, "structure_is_by_analogy": true}, {"formula": "RuIr", "space_group": "Pmma", "share_of_atoms": 0.5, "formation_energy_eV_per_atom": -0.052, "structure_is_from": "our own calculations"}], "energy_above_that_mixture_meV_per_atom": 59}, "run_times": {"relaxation_and_ground_state": ["The learned potential PET-OMat, first guess at the structure, which DFT may not use (4 atoms): 11 s on 4 vCPUs (AMD EPYC).", "r²SCAN single point (4 atoms, 180 k-points, spin-polarised): 13 s on 4 vCPUs (Intel Xeon).", "r²SCAN relaxation, 4 runs (spin-polarised): from 14 s (4 atoms, 700 k-points, 5 steps) to 33 s (4 atoms, 3,744 k-points, 5 steps) on 16 vCPUs (Intel Xeon), summing to 98 s.", "r²SCAN single point, 13 runs (light settings): from 9 s (4 atoms, 800 k-points) to 25 s (8 atoms, 432 k-points, spin-polarised) on 4 vCPUs (Intel Xeon), summing to 4.2 min.", "r²SCAN single point, 2 runs (spin-polarised): 13 s (16 atoms, 216 k-points, light settings) and 20 s (8 atoms, 756 k-points) on 16 vCPUs (Intel Xeon).", "r²SCAN single point with band energies (8 atoms, 756 k-points, bands at 354 k-points, spin-polarised): 26 s on 16 vCPUs (Intel Xeon).", "r²SCAN single point with density of states (8 atoms, 192 k-points, 1,536-point k-mesh for the density of states, spin-polarised): 26 s on 16 vCPUs (Intel Xeon).", "r²SCAN+SOC single point with density of states (8 atoms, 192 k-points, 1,536-point k-mesh for the density of states): 44 s on 16 vCPUs (Intel Xeon).", "Together these used 79 vCPU-minutes."]}}